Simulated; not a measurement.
{"formula": "Zn2Co3O8", "space_group": "P6_3mc", "property": "electronic permittivity and Born charges", "method": {"name": "HSE06 perturbation theory, with the ions held, on the structure from r²SCAN+U (U = 2.3 eV on Co), in its magnetic order and averaged over that order's domains", "program": "dft", "known_error": "In our tests of HSE06 on 15 magnetic insulators, beside four in which it gave no value or didn't finish, the electronic permittivity was typically 6% from the measured one, and no crystal's mean error was much over 10%, except in two compounds of Eu, whose values were 20 and 51% too high."}, "notes": ["The indices and the reflectance, at normal incidence, hold well below the gap and above the vibrations, and the polarisability is by Clausius and Mossotti's relation. A single permittivity is a mean over directions, and the single index and the reflectance follow from the mean electronic permittivity. The principal indices are listed lowest first, and the birefringence is their spread.", "Tensors have x along a and y in the plane of a and b, and a Born tensor is that of the atom at its site's listed position, with a row for each direction of the field. An element's sites are numbered in the structure's order.", "The structure's stability wasn't tested in HSE06.", "The remaining notes are on the crystal's structure and ground state.", "In our tests on oxides, the gap in r²SCAN with a U missed measured ones by 0.5 eV on average, and was about as often too wide as too narrow.", "r²SCAN+U can choose the wrong magnetic order, or give one to a crystal that really has none."], "caution": "Some of these results are doubtful; see the notes after them.", "structure": {"cell": {"a": 5.645, "c": 9.215}, "sites": [["Zn", "2b", "1/3", "2/3", 0], ["Zn", "2b", "1/3", "2/3", 0.3956], ["Co", "6c", 0.1639, 0.8361, 0.6812], ["O", "2a", 0, 0, 0.0746], ["O", "2b", "1/3", "2/3", 0.7886], ["O", "6c", 0.1569, 0.8431, 0.2804], ["O", "6c", 0.4815, 0.5185, 0.5658]], "relaxed_in": "r²SCAN+U (U = 2.3 eV on Co)", "starting_structure": "a calculated one from the Materials Project"}, "values": {"electronic_permittivity": 7.2, "refractive_index": 2.68, "principal_refractive_indices": [2.188, 2.9, 2.9], "birefringence": 0.712, "reflectance_below_the_gap": 0.209, "electronic_polarisability_Å3_per_formula_unit": 20.5, "electronic_permittivity_tensor": [[8.41, 0, 0], [0, 8.41, 0], [0, 0, 4.79]], "born_charges_e": [{"site": "Zn1", "mean": 2.23, "tensor": [[2.08, 0, 0], [0, 2.08, 0], [0, 0, 2.54]]}, {"site": "Zn2", "mean": 2.93, "tensor": [[2.51, 0, 0], [0, 2.51, 0], [0, 0, 3.78]]}, {"site": "Co", "mean": 3.62, "tensor": [[5.15, -0.74, -1.85], [-0.74, 4.3, 1.07], [-0.56, 0.32, 1.42]]}, {"site": "O1", "mean": -1.44, "tensor": [[-1.88, 0, 0], [0, -1.88, 0], [0, 0, -0.57]]}, {"site": "O2", "mean": -2.15, "tensor": [[-2.41, 0, 0], [0, -2.41, 0], [0, 0, -1.62]]}, {"site": "O3", "mean": -2.0, "tensor": [[-1.96, -0.74, -0.39], [-0.74, -2.82, 0.22], [-0.55, 0.32, -1.23]]}, {"site": "O4", "mean": -2.15, "tensor": [[-2.03, -0.69, 0.17], [-0.69, -2.83, -0.1], [0.29, -0.17, -1.57]]}]}, "ground_state": {"method": "r²SCAN+U", "program": "dft", "energy_above_hull_meV_per_atom": 112, "magnetic_order": "antiferromagnetic"}, "notes_on_the_results": {"notes": ["Where the gap without exact exchange is narrow or closed, as it is here, HSE06's electronic permittivity can be far off.", "The remaining notes are on the crystal's structure and ground state.", "Learned potentials relaxed some other structures of this formula and put them higher, and DFT didn't calculate them, so one may still be lower."]}, "run_times": {"this_property": ["HSE06 single point (52 atoms, 16 k-points, spin-polarised): 43 min on 16 vCPUs (AMD EPYC).", "HSE06 DFPT permittivity and Born charges with their ground state (52 atoms, 16 k-points, further k-points of its own for the field's response, spin-polarised): 26 min on 32 vCPUs (Intel Xeon).", "Together these used 26 vCPU-hours."]}}